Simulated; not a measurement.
{"what": "The least recoil energy that knocks O off a surface, as in sputtering and in the ion step of plasma atomic layer etching", "surface": "bare Al(110), then modified (added O: 4 in the cell, or 4.4 per nm²)", "kick": "It's given to the O atom, along the outward normal.", "series": "Other records change the material, its ending, the modifier, its coverage, the kicked atoms or the angle.", "method": "Born–Oppenheimer molecular dynamics in plane-wave PAW DFT, with r²SCAN in VASP, a cutoff of 400 eV and no dipole correction. It has a shifted 2×2 mesh, Gaussian smearing of 0.2 eV, whose free energy it follows, and the PAW files Al and O.", "search": "The kicked atoms are given one common velocity, and the rest start still, at 0 K. Velocity Verlet moves them on VASP's forces, with no thermostat and a time step that keeps each move under about 0.1 Å. As bonds stretch, the electrons are solved again from spin-polarised starts, and a lower state is taken. A trial near the threshold then goes back to about where that state became the lower. The energy that it still gains is added to the outward motion of the kicked atoms and their ligands. A trial ends once the leading atom has turned back, or has come clear, with whatever it carries, by 2.5 Å more than the covalent radii's sum and at least 4 Å, or by 0.8 Å less once it's over the whole slab and pulled by under 0.2 eV/Å. One that does neither in 1.6 ps or 700 steps, or that nears the slab's next image, counts as not leaving. One that is clear counts as leaving if it has energy to spare. That is its kinetic energy along the normal, less the binding that remains and the numerical drift of the total energy, of which a hot molecule, or one with atoms that weren't kicked, is charged only its rise's share. The binding comes from the slab and the fragment calculated apart, each neutral and as it stands. Kicks are tried until one that takes it off and one that doesn't lie within 6%. That assumes that a stronger kick never does less, which can fail where the atom runs into others or can take them with it. Where that seemed likely, a weaker kick was tried too.", "limits": "This is one site and one direction, and counts only the first flight. What leaves is taken to be neutral, and the electrons stay in their lowest state that was found. Their total spin is free to change, which a real flight may be too quick for, and would then cost more. There are no vibrations, which would spread the threshold, and no spin–orbit coupling, which would lower it for a heavy open-shell atom. It isn't the ion energy at which sputtering begins, since an ion passes on only part of its energy, and that has to be turned outwards.", "check_against_measurements": "Three thresholds in r²SCAN were checked against electron-beam damage. A threshold's largest part is the energy to free an atom, which was checked by 24 elements' cohesive energies, without zero-point or spin–orbit terms. In r²SCAN those are a mean of 0.36 eV (6%) off, and the differences between elements 0.51 eV (25%), of which 94% have the right sign. The three thresholds meet the marks that were set beforehand, but those differences miss theirs, of 20%, so a comparison between elemental solids is rough. Its bonds to other elements weren't checked.", "slab": "Al₆₄O₄, over 90 Å². The slab was cut from the bulk crystal, with 8 atomic layers. The lowest 3 are held at the bulk's places. The modified layer is the lowest, in r²SCAN+rVV10 in our DFT code, of those that learned potentials proposed after 6,769 trial structures. A plasma leaves a layer that is less ordered, and often thicker. Its lattice is r²SCAN+rVV10's, from our DFT code. Its free atoms were relaxed in r²SCAN in VASP, to a largest force of 0.03 eV/Å.", "threshold_in_r²SCAN": {"eV": 10.4, "between_eV": [10.25, 10.63], "found": "as the middle of those two kicks, to within 1.8%", "the_O_leaves_just_above_it_as": "O", "ratio_to_the_frozen_removal_energy": 1.22}, "the_kicked_atoms": {"about": "In r²SCAN, before the kick. Bonds are judged by distance, up to 1.25 times the covalent radii's sum, but none is counted between a compound's cations, and only one for an H on a non-metal. Bader's charges scatter by about 0.1 e between like atoms.", "kicked_mass_Da": 16.0, "depth_of_the_O_under_the_highest_atom_Å": 0.0, "bonds_to_the_rest_Å": {"O–Al": [1.7, 1.71]}, "Bader_charges_e": {"the_kicked_O": -1.64, "mean_of_the_atoms_that_hold_it": {"Al": 1.75}}}, "frozen_removal_energy": {"about": "The energy to take the kicked atoms far away with every atom frozen, theirs and the slab's, as single points on the r²SCAN structure. The slab and the free atoms are each neutral, and each the lowest that a few starting spins led to. The other methods start from r²SCAN's electronic states, and only rVV10 has long-range dispersion. Nothing relaxes, so it's more than a desorption energy.", "eV": {"r²SCAN": 8.54, "r²SCAN+rVV10": 8.59, "PBEsol": 8.78, "RPBE": 8.0}, "the_methods": "agree that it costs energy", "spread_eV": 0.77, "spread_%_of_r²SCAN's": 9.1, "moments_in_r²SCAN_μB": {"free O": 2, "the slab that is left": 0.0}}, "trials_in_r²SCAN": [{"kick_eV": 10.25, "outcome": "the O turned back", "after_fs": 147, "steps_calculated": 78, "highest_rise_Å": 3.51, "gained_by_changes_of_spin_state_eV": 0.04, "drift_of_the_total_energy_%_of_the_kick": -0.5}, {"kick_eV": 10.63, "outcome": "O leaves", "after_fs": 106, "steps_calculated": 57, "highest_rise_Å": 4.68, "kinetic_energy_along_the_normal_eV": 0.36, "binding_that_remains_eV": 0.34, "spare_eV": 0.05, "gained_by_changes_of_spin_state_eV": 0.02, "drift_of_the_total_energy_%_of_the_kick": -0.2}, {"kick_eV": 11.21, "outcome": "O leaves", "after_fs": 67, "steps_calculated": 48, "highest_rise_Å": 4.14, "kinetic_energy_along_the_normal_eV": 1.49, "binding_that_remains_eV": 0.35, "spare_eV": 1.24, "gained_by_changes_of_spin_state_eV": 0.02, "drift_of_the_total_energy_%_of_the_kick": -0.8}, {"kick_eV": 12.25, "outcome": "O leaves", "after_fs": 51, "steps_calculated": 45, "highest_rise_Å": 3.91, "kinetic_energy_along_the_normal_eV": 3.02, "binding_that_remains_eV": 0.34, "spare_eV": 2.68, "gained_by_changes_of_spin_state_eV": 0.03, "drift_of_the_total_energy_%_of_the_kick": 0.0}], "the_slowest_flight_that_left": {"about": "In r²SCAN, after the kick of 10.63 eV. The rise, the kinetic energy and the pull are along the normal, for the centre of mass of the kicked atoms with any ligands that hung on them, less any that have broken away. Their moment is that within the PAW spheres, which hold only part of it.", "columns": ["fs", "rise_Å", "kinetic_energy_eV", "the_cell's_potential_energy_eV", "pull_back_eV_per_Å", "moment_μB"], "rows": [[4.87, 0.54, 9.1, 1.49, 5.03, 0.0], [10.43, 1.07, 6.1, 4.29, 5.8, 0.0], [16.18, 1.51, 3.81, 6.24, 4.12, 0.59], [25.02, 2.03, 2.38, 7.37, 1.51, 1.1], [35.67, 2.56, 1.71, 8.06, 1.13, 1.15], [48.05, 3.07, 1.21, 8.51, 0.8, 1.2], [62.41, 3.57, 0.84, 8.81, 0.65, 1.25], [79.08, 4.06, 0.58, 9.29, 0.45, 1.29], [100.08, 4.56, 0.39, 9.58, 0.3, 1.33]], "hardest_pull_eV_per_Å": 5.91, "at_a_rise_of_Å": 0.89, "as_O_comes_clear": {"angle_from_the_normal_deg": 34, "kinetic_energy_of_its_sideways_motion_eV": 0.17, "kinetic_energy_of_the_slab_eV": 0.4, "largest_move_of_an_atom_of_the_slab_Å": 1.44}}, "least_energy_of_a_particle_that_could_give_the_kick": {"about": "By the kinematics of one elastic head-on collision, from the r²SCAN threshold. They hold only for one direct hit from behind the atom, as by an electron that has crossed a thin foil, and aren't thresholds for a plasma's ions.", "an_ion_eV": {"He": 16.3, "Ne": 10.6, "Ar": 12.8, "Kr": 19.4, "Xe": 27.0}, "an_electron_keV": 71.2}, "tests_of_the_method": {"The frozen removal energy in r²SCAN on a shifted 3×4 mesh": {"eV": 8.6, "difference_eV": 0.06, "difference_%": 0.7}}, "structure": {"about": "In Å, with atoms counted from 0.", "cell": [[11.281, 0.0, 0.0], [0.0, 7.977, 0.0], [0.0, 0.0, 26.0]], "symbols": ["Al", "Al", "Al", "Al", "Al", "Al", "Al", "Al", "Al", "Al", "Al", "Al", "Al", "Al", "Al", "Al", "Al", "Al", "Al", "Al", "Al", "Al", "Al", "Al", "Al", "Al", "Al", "Al", "Al", "Al", "Al", "Al", "Al", "Al", "Al", "Al", "Al", "Al", "Al", "Al", "Al", "Al", "Al", "Al", "Al", "Al", "Al", "Al", "Al", "Al", "Al", "Al", "Al", "Al", "Al", "Al", "Al", "Al", "Al", "Al", "Al", "Al", "Al", "Al", "O", "O", "O", "O"], "positions": [[1.41, 1.994, 2.0], [1.41, 5.983, 2.0], [4.23, 1.994, 2.0], [4.23, 5.983, 2.0], [7.051, 1.994, 2.0], [7.051, 5.983, 2.0], [9.871, 1.994, 2.0], [9.871, 5.983, 2.0], [2.82, 3.988, 3.41], [2.82, 0.0, 3.41], [5.64, 3.988, 3.41], [5.64, 0.0, 3.41], [8.461, 3.988, 3.41], [8.461, 0.0, 3.41], [0.0, 3.988, 3.41], [0.0, 0.0, 3.41], [4.23, 5.983, 4.82], [4.23, 1.994, 4.82], [7.051, 5.983, 4.82], [7.051, 1.994, 4.82], [9.871, 5.983, 4.82], [9.871, 1.994, 4.82], [1.41, 5.983, 4.82], [1.41, 1.994, 4.82], [5.641, 0.003, 6.264], [5.643, 3.984, 6.274], [8.425, -0.005, 6.257], [8.432, 3.995, 6.27], [-0.002, -0.003, 6.264], [-0.017, 3.996, 6.227], [2.852, -0.011, 6.271], [2.842, 3.996, 6.249], [7.021, 1.982, 7.76], [7.049, 6.001, 7.818], [9.812, 2.002, 7.684], [9.857, 5.99, 7.69], [1.459, 1.986, 7.681], [1.405, 5.983, 7.721], [4.261, 1.963, 7.753], [4.239, 6.0, 7.804], [8.473, 3.962, 9.223], [8.499, 0.049, 9.204], [-0.023, 3.912, 9.006], [-0.015, 0.083, 9.068], [2.845, 3.953, 9.149], [2.781, -0.011, 9.221], [5.648, 4.006, 9.174], [5.69, -0.012, 9.241], [9.826, 5.949, 10.427], [11.324, 1.256, 12.89], [1.472, 5.845, 10.501], [1.412, 2.06, 10.534], [4.218, 6.013, 10.735], [4.259, 1.966, 10.628], [7.124, 5.976, 10.783], [7.101, 2.023, 10.705], [0.051, -1.407, 13.21], [0.825, 3.668, 13.591], [2.737, 0.045, 11.997], [2.959, 3.939, 11.996], [5.682, 0.024, 11.984], [5.644, 3.991, 11.914], [8.638, 0.064, 12.056], [9.91, 2.066, 10.586], [1.317, -0.11, 13.128], [-0.024, -2.004, 11.524], [0.176, 5.155, 14.146], [10.064, -0.106, 13.207]], "held_atoms": [0, 1, 2, 3, 4, 5, 6, 7, 8, 9, 10, 11, 12, 13, 14, 15, 16, 17, 18, 19, 20, 21, 22, 23], "kicked_atoms": [66], "direction_of_the_kick": [0, 0, 1], "moves_of_over_0.2_Å_by_the_end_of_the_trial_at_10.63_eV": {"Al 49": [0.05, 0.18, 0.25], "Al 56": [0.07, 0.01, 0.27], "Al 57": [-0.33, 0.49, 1.32], "Al 59": [-0.2, -0.02, 0.29], "O 64": [0.02, 0.13, 0.15], "O 65": [-0.04, -0.19, 0.24], "O 66": [0.87, -0.66, 4.68], "O 67": [0.07, 0.13, 0.16]}}, "run_times": ["r²SCAN relaxation in VASP (68 atoms): 732 s on 32 vCPUs (AMD EPYC).", "single point in VASP (r²SCAN), 7 runs (67 to 68 atoms): 165 to 1,273 s each on 32 vCPUs (AMD EPYC, Intel Xeon).", "single points of a free atom or molecule in VASP, in several spin states (r²SCAN) (1 atoms): 37 s on 16 vCPUs (AMD EPYC).", "a leg of a r²SCAN trajectory in VASP, 9 runs (68 atoms): 859 to 10,242 s each on 32 vCPUs (AMD EPYC, Intel Xeon).", "single points in VASP (r²SCAN, r²SCAN+rVV10, PBEsol, RPBE), 2 runs (67 to 68 atoms): 226 to 237 s each on 32 vCPUs (Intel Xeon).", "single points of a free atom or molecule in VASP, in several spin states (r²SCAN, r²SCAN+rVV10, PBEsol, RPBE) (1 atoms): 45 s on 16 vCPUs (AMD EPYC).", "r²SCAN single point in VASP, with Bader's charges by critic2 (68 atoms): 148 s on 32 vCPUs (AMD EPYC)."]}